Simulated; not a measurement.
{"formula": "Y2CoIn8", "space_group": "P4/mmm", "property": "orbital make-up of the electronic states", "method": {"name": "r²SCAN, with Löwdin's projections of the states", "program": "our DFT code", "known_error": "In our tests on 61 crystals, our DFT code and VASP agreed within 0.05 eV on a centre and 1 point on a share nine times in ten, but another choice of orbitals often changes a share by 10 to 60% of itself, and typically moves a centre by 0.1 eV, or by 0.3 for an early metal's d and 0.7 for a metal's p."}, "notes": ["Our DFT code projects the states on free atoms' orbitals, made orthogonal by Löwdin's method, and our own script averages over energy, so counts and shares are approximate."], "caution": "The crystal's structure or ground state is in some doubt; see the notes after the results.", "structure": {"cell": {"a": 4.566, "c": 12.094}, "sites": [["Y", "2g", 0, 0, 0.3066], ["Co", "1a", 0, 0, 0], ["In", "2e", 0, 0.5, 0.5], ["In", "2h", 0.5, 0.5, 0.3063], ["In", "4i", 0, 0.5, 0.1184]], "relaxed_in": "r²SCAN", "starting_structure": "a calculated one from the Materials Project"}, "values": {"filled_shells": null, "shares_at_the_fermi_level_percent": null}, "ground_state": {"method": "r²SCAN", "program": "our DFT code", "energy_above_hull_meV_per_atom": 0, "magnetic_order": "antiferromagnetic", "kind_of_order_is_decided_in_this_method": false}, "notes_on_the_results": {"notes": ["A run for this analysis departs from the ground state's: a moment differs by 0.15 μB. So one of the two isn't converged, or they are in different states. For that reason its figures, which follow, don't count as the crystal's values. Filled states per atom, of the shells that this analysis covers, with their centre, and in brackets their mean energies around the 10% and the 90% mark: Y 4d, 2.4 electrons at −2.35 eV (−6.07 to −0.51); Co 3d, 8.0 electrons at −1.38 eV (−2.56 to −0.62); In 5s, 1.1 electrons at −5.77 eV (−8.76 to −2.26); In 5p, 2.0 electrons at −3.33 eV (−7.52 to −0.86). Energies are from the Fermi level, and states are counted down to −12 eV, or −17 for Y 4d, In 5s and In 5p. A shell may have gaps between its marks, and a little weight in a distant band can pull either one far out. The d shell of Y is wide enough to take in part of its neighbours' states, so its count can be too high.", "A run for this analysis departs from the ground state's: a moment differs by 0.15 μB. So one of the two isn't converged, or they are in different states. For that reason its figures, which follow, don't count as the crystal's values. States at the Fermi level, per eV and per atom of each element: Y 4d 0.440, Co 3d 0.856, In 5s 0.071 and In 5p 0.204. So the states there are 22% Y 4d, 21% Co 3d, 14% In 5s, 40% In 5p and 3% in other orbitals. The d shell of Y is wide enough to take in part of its neighbours' states, so its share can be too high. All the states, of both spins, per eV and atom: 0.370 at the Fermi level. Below it they average 0.345 over 0.3 eV and 0.653 over 1.5 eV, and above it 0.417 and 0.438. Within 1.5 eV of the Fermi level, and averaged over about 0.1 eV, that density is highest (0.93) at −1.00 eV, and stays above half of that from −2.58 to −0.53 eV. It is lowest (0.33) at −0.15 eV.", "The remaining notes are on the crystal's structure and ground state.", "The magnetic order is undecided, since the lowest states are too close to rank with confidence. Only some starts reach its moments, and DFT often gives such a metal moments that the real one lacks, so this one's may not be real."]}, "run_times": {"this_property": ["Our DFT code, r²SCAN single point with density of states, 4 runs (22 atoms, 960-point k-mesh for the density of states, spin-polarised): from 3.0 min (128 k-points) to 8.1 min (588 k-points) on 16 vCPUs (AMD EPYC), summing to 21 min."]}}